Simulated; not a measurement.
{"formula": "Ba2Ca2Sb2O", "space_group": "I4/mmm", "property": "band gap", "method": {"name": "HSE06, without phonons or spin–orbit coupling, but for the values that name the coupling", "program": "dft"}, "notes": ["The change that spin–orbit coupling makes to the gap is from HSE06 made self-consistent with it.", "In our tests on 16 gaps under 4 eV, HSE06 with the coupling was 0.2 eV narrower than measured on average, and it can be 1 eV narrower in an ionic crystal.", "Coordinates of k are in the reciprocal axes of the conventional cell."], "values": {"band_gap_eV": 0.95, "gap_type": "direct", "valence_top_at": "zone-boundary point k = (0, 0, 1)", "conduction_bottom_at": "zone-boundary point k = (0, 0, 1)", "least_direct_gap_eV": 0.95, "band_gap_with_spin_orbit_eV": 0.72, "least_direct_gap_with_spin_orbit_eV": 0.72}, "structure": {"cell": {"a": 4.881, "c": 17.634}, "sites": [["Ba", "4e", 0, 0, 0.1651], ["Ca", "4c", 0, 0.5, 0], ["Sb", "4e", 0, 0, 0.3732], ["O", "2a", 0, 0, 0]], "relaxed_in": "r²SCAN+rVV10", "starting_structure": "a calculated one, made by putting other elements into a structure from the Materials Project or the Crystallography Open Database and relaxing it with the learned potential PET-OMat"}, "ground_state": {"method": "r²SCAN+rVV10", "program": "dft", "energy_above_hull_meV_per_atom": 0, "band_gap_eV": 0.69, "band_gap_with_spin_orbit_eV": 0.48, "magnetic_order": "none"}, "notes_on_the_results": {"on_the_method": {"known_error": "In our tests on 27 semiconductors to which it gave under 1 eV, HSE06 missed the measured gap by 0.2 eV on average."}}, "run_times": {"this_property": ["HSE06 single point (7 atoms, 64 k-points): 11 s on 16 vCPUs (AMD EPYC).", "HSE06 single point with band energies (7 atoms, 25 k-points, bands at 1 k-point): 14 s on 16 vCPUs (AMD EPYC).", "HSE06+SOC single point with band energies (7 atoms, 25 k-points, bands at 1 k-point): 65 s on 16 vCPUs (AMD EPYC).", "Together these used 24 vCPU-minutes."]}}